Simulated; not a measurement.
{"formula": "AuScO2", "space_group": "R-3m", "property": "electric field gradients and quadrupole couplings", "method": {"name": "r²SCAN", "program": "dft", "known_error": "These runs use's own PAW data, which differ from the ground state's."}, "notes": ["The gradients are for atoms at rest. Vzz is the tensor's principal value of largest size. A coupling is the size of eQVzz/h, for the isotope's tabulated quadrupole moment Q (Stone, IAEA, INDC(NDS)-0833, 2021).", "Spin–orbit coupling is left out, which can move the gradients at and beside Au. In our tests it moved some heavy elements' by next to nothing, and Bi's in Bi₂Se₃ by over half.", "The remaining notes are on the crystal's structure and ground state.", "In our tests on compounds of Rh, Ir, Pd, Pt or Au with oxygen or a halogen, the gap in r²SCAN was typically 30 to 50% narrower than HSE06's, which may itself be too wide.", "With spin–orbit coupling a gap in r²SCAN is usually too narrow, so it needn't be nearer the real one than the gap without."], "structure": {"cell": {"a": 3.236, "c": 18.255}, "sites": [["Au", "3a", 0, 0, 0], ["Sc", "3b", 0, 0, 0.5], ["O", "6c", 0, 0, 0.112]], "relaxed_in": "r²SCAN", "starting_structure": "a calculated one from the Open Quantum Materials Database"}, "values": {"sites": {"Au": {"Vzz_1e21_V_per_m2": -28.0, "asymmetry": 0.0, "Vzz_axis": "along c (towards a neighbouring O)", "isotope": "197Au", "quadrupole_coupling_size_MHz": 370, "highest_NQR_line_MHz": 185}, "Sc": {"Vzz_1e21_V_per_m2": 4.52, "asymmetry": 0.0, "isotope": "45Sc", "quadrupole_coupling_size_MHz": 24.1, "highest_NQR_line_MHz": 5.15}, "O": {"Vzz_1e21_V_per_m2": 7.56, "asymmetry": 0.0, "isotope": "17O", "quadrupole_coupling_size_MHz": 4.68, "highest_NQR_line_MHz": 1.4}}}, "ground_state": {"method": "r²SCAN", "program": "dft", "energy_above_hull_meV_per_atom": 18, "magnetic_order": "none"}, "notes_on_the_results": {"notes": ["By Löwdin's projections in the DFT code, Au's d orbitals hold 9.57 electrons, and dxy + dx²−y² − (dxz + dyz)/2 − dz² is +0.36, with z along the axis of Vzz. These counts move charge from anions to cations, so they compare only between sites with like neighbours, and to about 0.03 electron. A positive imbalance makes Vzz more positive, but uneven p orbitals, which aren't counted, often outweigh it.", "The gradient at Au is less sure than the known error says. Those of linear gold(I) were 11 to 38% too small, and those of square-planar gold(III) up to 1.9 mm/s off, most of all where the measured one is near zero."]}, "run_times": {"this_property": ["r²SCAN single point with electric field gradients (4 atoms, 722 k-points): 9 s on 4 vCPUs (Intel Xeon).", "r²SCAN single point (4 atoms, 722 k-points): 5 s on 4 vCPUs (AMD EPYC).", "Together these used 56 vCPU-seconds."]}}